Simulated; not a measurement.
{"title": "Diffusion of Au through TiSi₂, by Si vacancies", "series": ["Au in silicides, on a non-metal's site", "Guests in TiSi₂, on the Si site"], "method": "Plane-wave PAW DFT in our DFT code, in a neutral periodic cell of the ideal crystal, of fixed size, at 0 K, with no zero-point energy or spin–orbit coupling. The learned potential PET-OMat-S 1.0 proposed starting structures, and gives none of the values. r²SCAN relaxed them with quicker settings: a 2×2×2 k-mesh, a smearing of 0.2 eV, coarser grids, larger cores for a host's late metals, and plane waves that fade out around 390 eV. r²SCAN's energies are single points at those structures, on a 6×6×5 mesh (interpolated from a coarser one) with that cutoff at 450 eV and a search for lower electronic and magnetic states, and are extrapolated from a smearing of 0.1 eV to none. PBEsol, RPBE and optB86b-vdW gave single points on the coarse mesh, with spin only where r²SCAN has moments and with those structures stretched to each one's own lattice, and take r²SCAN's correction for the mesh.", "search": "The potential found 28 forms and tried 78 paths between them. r²SCAN then made 19 relaxations, screened the saddles that could matter by single points, and made 15 climbing-image elastic bands, from bent starts. No saddle's vibrations were calculated. The search allows one vacancy, within 5.5 Å of the guest, and at most one host atom on a wrong site, so it leaves out clusters of vacancies. This is diffusion through the perfect lattice, while in a real film grain boundaries are often much faster.", "definitions": "The migration barrier is the highest saddle of the lowest path found on which the guest can travel without end, over the defect's lowest form. The pair has to travel as a whole, so the vacancy must also get round the guest, or leave it and come back. A binding energy is positive where the two attract. The activation energies are the highest saddle over the lone guest on its site, with and without the cost of making the vacancy, and hold at low temperature while few guests are paired. But where a vacancy costs less than the binding energy, most guests on these sites are paired in equilibrium, so the one with equilibrium vacancies counts from the pair, and equals the migration barrier. Clusters aren't allowed for. A guest that prefers another sort of site has to pay that difference too. A removed host atom goes to a reservoir at either of two limits. Each is where the host meets that pure element (hexagonal close-packed Ti; diamond-cubic Si) or, if that comes first, where the other element's vacancies cost nothing. Each method has its own limits, which are named as in r²SCAN. These are outer bounds, which ignore antisites, the host's other compounds and any that the guest would form. A relaxation volume is by how much the defect would swell the crystal at a fixed shape (which the bulk modulus also assumes), and directions are on the conventional cell's three axes.", "known_errors": "Against measurements, the main method's activation energies with equilibrium vacancies, taken at a pure element's chemical potential or midway between the two and not at these records' narrower limits, were 51% off on average (2.25 eV, and at worst 101% too high, for Mo in MoSi₂) for 10 cases in TiC, ZrC, NbC, NiAl, MoSi₂, TiSi₂, CoSi₂ and TiN, and 9 were too high. That misses our mark for the values. The other functionals erred alike. The cell's size and the search's limits explain a part. The rest, which wasn't tested, is probably that real samples are off stoichiometry, and diffuse by clusters of defects or along boundaries. So diffusion in a real film may be many decades faster. The barrier wasn't checked apart from the other terms. In tests, a final mesh 1.6 times as dense moved 9 barriers by 0.01 eV on average (0.4% of their size, and 0.03 eV at most), and 21 vacancies' formation energies by 0.03 eV on average (1.4% of their size, and 0.13 eV at most). Cells of twice the size moved 14 barriers by 0.09 eV on average (3.0% of their size, and 0.39 eV at most), and 12 vacancies' formation energies by 0.07 eV on average (2.3% of their size, and 0.29 eV at most). VASP in our DFT code's place moved 7 barriers by 0.01 eV on average (0.3% of their size, and 0.02 eV at most), and 4 vacancies' formation energies by 0.01 eV on average (0.3% of their size, and 0.02 eV at most). The search can miss a lower path or form. Of 53 routes that a test searched again, twice as hard and with other potentials, 4 ended with a saddle or a resting form over 0.1 eV lower, and 2 with one that much higher, by up to 23% of the barrier. Binding energies are less sure in proportion. The denser mesh moved 7 of them by 0.03 eV on average (9% of their size, and 0.06 eV at most), and the larger cells moved 10 by 0.04 eV (10%, and 0.14 eV at most).", "host": {"name": "TiSi₂", "structure": "the C54 phase", "space_group": "Fddd (70)", "r²SCAN lattice constants, Å": [4.779, 8.227, 8.523], "r²SCAN bulk modulus, GPa": 151, "supercell": "96 sites, at least 11.85 Å from their images", "formation energy, eV per atom": {"r²SCAN": -0.53, "PBEsol": -0.67, "RPBE": -0.52, "optB86b-vdW": -0.55}, "r²SCAN mean Bader charges, e": {"Ti": 1.25, "Si": -0.62}, "r²SCAN chemical potentials, in eV from the pure elements'": {"Ti-rich": {"Ti": 0.0, "Si": -0.79}, "Si-rich": {"Ti": -1.59, "Si": 0.0}}}, "values": {"migration barrier, eV": {"r²SCAN": 1.29, "PBEsol": 1.31, "RPBE": 1.23, "optB86b-vdW": 1.15}, "vacancy's formation energy, eV": {"against pure Si": {"r²SCAN": 2.46, "PBEsol": 2.91, "RPBE": 2.34, "optB86b-vdW": 2.54}, "Ti-rich": {"r²SCAN": 1.67, "PBEsol": 1.91, "RPBE": 1.56, "optB86b-vdW": 1.72}, "Si-rich": {"r²SCAN": 2.46, "PBEsol": 2.91, "RPBE": 2.34, "optB86b-vdW": 2.54}}, "activation energy with equilibrium vacancies, eV": {"Ti-rich": {"r²SCAN": 2.04, "PBEsol": 2.36, "RPBE": 1.97, "optB86b-vdW": 2.06}, "Si-rich": {"r²SCAN": 2.83, "PBEsol": 3.36, "RPBE": 2.74, "optB86b-vdW": 2.89}}, "binding energy of the lowest pair, eV": {"r²SCAN": 0.92, "PBEsol": 0.86, "RPBE": 0.82, "optB86b-vdW": 0.81}, "activation energy at a fixed concentration of vacancies, eV": {"r²SCAN": 0.37, "PBEsol": 0.45, "RPBE": 0.4, "optB86b-vdW": 0.35}, "r²SCAN binding energy of a pair 5.48 Å apart, partly with the quicker settings, eV": 0.12, "the path's highest hop that moves the guest": {"in which": "an atom of Si moves 2.67 Å and the guest moves 1.3 Å", "its top over the lowest pair, eV": {"r²SCAN": 1.08, "PBEsol": 1.06, "RPBE": 0.99, "optB86b-vdW": 0.94}}, "directions": "That barrier is for travel within the (0 0 1) plane or any equivalent. A vacancy that goes further than 5.5 Å from the guest wasn't tried, and might open more directions at that barrier.", "migration barrier in all three dimensions (an upper bound), eV": {"r²SCAN": 1.36, "PBEsol": 1.34, "RPBE": 1.25, "optB86b-vdW": 1.21}, "agreement": "r²SCAN, PBEsol, RPBE and optB86b-vdW put the migration barrier from 1.15 to 1.31 eV, a spread of 12% of r²SCAN's value."}, "rates": {"about": "Each is log₁₀ of a rate in s⁻¹, as ν exp(−E/kT) with that functional's energy. ν is 3.2 THz, the frequency in a sine-shaped well of the limiting hop's r²SCAN height, length and mass. That leaves out the entropy and the number of equivalent hops, which can add two or more decades, and an error of 0.1 eV is 0.75 decades at 400 °C.", "one pair's passages over the highest saddle": {"100 °C": {"r²SCAN": -5.0, "PBEsol": -5.2, "RPBE": -4.1, "optB86b-vdW": -3.1}, "400 °C": {"r²SCAN": 2.8, "PBEsol": 2.7, "RPBE": 3.3, "optB86b-vdW": 3.9}, "800 °C": {"r²SCAN": 6.4, "PBEsol": 6.3, "RPBE": 6.7, "optB86b-vdW": 7.1}}}, "the lowest form, in r²SCAN": {"form": "The guest lies off the sites, 1.34 Å from the nearest. Empty sites: Si (1.3 Å from the guest), Si (1.3 Å from the guest).", "guest's nearest atoms' distances, Å": {"Si": [2.56, 2.56, 2.56, 2.56], "Ti": [2.59, 2.59, 3.14, 3.14, 3.14, 3.14]}, "guest's Bader charge, e": -1.25, "guest's Bader volume, Å³": 22.9, "guest's moment, μB": 0.0, "relaxation volume, Å³": 5.1, "atoms around the guest (x y z from it, Å)": "Si -1.23 0.72 -2.13; Si -1.23 -0.72 2.13; Si 1.23 0.72 2.13; Si 1.23 -0.72 -2.13; Ti -2.59 0.00 0.00; Ti 2.59 0.00 0.00; Ti 1.18 2.00 -2.10; Ti -1.17 2.00 2.11; Ti -1.17 -2.01 -2.10; Ti 1.18 -2.01 2.11"}, "the highest saddle, in r²SCAN": {"on a hop in which": "an atom of Si moves 2.66 Å", "that atom's nearest atoms' distances, Å": {"Si": [2.31, 2.38], "Ti": [2.5, 2.52, 2.53, 2.73]}, "guest's nearest atoms' distances, Å": {"Si": [2.57, 2.6, 2.71, 2.73, 2.81, 3.16, 3.2, 3.2, 3.23], "Ti": [2.65, 2.67, 2.7, 2.73, 2.85]}, "guest's Bader charge, e": -1.12, "guest's Bader volume, Å³": 19.5, "guest's moment, μB": 0.0, "relaxation volume, Å³": 11.3, "atoms around the guest (x y z from it, Å)": "Si -1.18 0.61 2.20; Si 1.23 0.58 -2.21; Ti -1.19 -0.76 -2.24; Ti 1.27 -0.77 2.23; Ti 2.39 1.26 -0.01; Si -2.30 -1.44 0.00; Ti -2.36 1.37 0.00; Si 0.10 2.73 0.03; Si 2.39 -1.49 0.00; Ti 0.03 -2.85 0.00; Si -1.13 2.04 -2.13; Si -1.15 -2.08 2.14; Si 1.23 2.04 2.13; Si 1.22 -2.10 -2.13"}, "path": {"about": "Energies here are r²SCAN's with the quicker settings, over form A, which is the lowest with the final ones. These hops can be repeated without end, and each round advances the guest by 2.39 Å along [1 0 0] on average.", "forms": {"A": {"energy, eV": 0.0, "form": "The guest lies off the sites, 1.34 Å from the nearest. Empty sites: Si (1.3 Å from the guest), Si (1.3 Å from the guest)."}, "B": {"energy, eV": 0.84, "form": "The guest is on a site of Si, 0.03 Å from its centre. Empty site: Si (4.7 Å from the guest)."}, "C": {"energy, eV": 0.8, "form": "The guest is on a site of Si, 0.03 Å from its centre. Empty site: Si (5.5 Å from the guest)."}, "D": {"energy, eV": 0.8, "form": "The guest is on a site of Si, 0.05 Å from its centre. Empty site: Si (4.8 Å from the guest)."}, "E": {"energy, eV": 0.55, "form": "The guest is on a site of Si, 0.13 Å from its centre. Empty site: Si (2.7 Å from the guest)."}, "F": {"energy, eV": 0.61, "form": "The guest lies off the sites, 1.47 Å from the nearest. Empty sites: Si (1.5 Å from the guest), Si (1.5 Å from the guest)."}}, "hops": [{"from": "A", "to": "B", "in which": "an atom of Si moves 2.67 Å and the guest moves 1.3 Å", "top, eV": 1.0}, {"from": "B", "to": "C", "in which": "an atom of Si moves 2.66 Å", "top, eV": 1.22}, {"from": "C", "to": "D", "in which": "an atom of Si moves 2.56 Å", "top, eV": 1.09}, {"from": "D", "to": "E", "in which": "an atom of Si moves 2.67 Å", "top, eV": 1.13}, {"from": "E", "to": "F", "in which": "the guest moves 1.35 Å", "top, eV": 0.76}, {"from": "F", "to": "E", "in which": "the guest moves 1.35 Å", "top, eV": 0.76}, {"from": "E", "to": "D", "in which": "an atom of Si moves 2.67 Å", "top, eV": 1.13}, {"from": "D", "to": "C", "in which": "an atom of Si moves 2.56 Å", "top, eV": 1.09}, {"from": "C", "to": "B", "in which": "an atom of Si moves 2.66 Å", "top, eV": 1.22}, {"from": "B", "to": "A", "in which": "an atom of Si moves 2.67 Å and the guest moves 1.3 Å", "top, eV": 1.0}]}, "run_times": ["r²SCAN relaxation of the perfect supercell, in our DFT code (96 atoms): 31 s on 16 vCPUs (AMD EPYC).", "r²SCAN single points at the full cutoff, on the fine mesh with a search for lower electronic states, and on the coarse mesh, in our DFT code, 10 runs (95 to 96 atoms): 315 to 615 s each on 16 vCPUs (AMD EPYC).", "single points in PBEsol, RPBE, optB86b-vdW, in our DFT code, 4 runs (95 to 96 atoms): 58 to 749 s each on 8 vCPUs (AMD EPYC, Intel Xeon).", "relaxations of a reference crystal or molecule in each functional, in our DFT code, 8 runs (1 to 8 atoms): 6 to 98 s each on 8 vCPUs (AMD EPYC, Intel Xeon).", "a search for forms and paths with the learned potential PET-OMat-S 1.0, which only proposes structures (95 atoms): 301 s on 8 vCPUs (AMD EPYC).", "a stretch of the search for the lowest path, which is many r²SCAN relaxations and elastic bands, in our DFT code, 2 runs (95 atoms): 428 to 2,932 s each on 16 vCPUs (AMD EPYC).", "a search for single sites' forms with the learned potential PET-OMat-S 1.0, which only proposes structures, 2 runs (95 to 96 atoms): 49 to 204 s each on 4 vCPUs (AMD EPYC).", "r²SCAN relaxations of one site, in our DFT code, 2 runs (95 to 96 atoms): 58 to 213 s each on 8 vCPUs (AMD EPYC, Intel Xeon)."]}